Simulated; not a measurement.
{"formula": "C12H14AgF6N6P", "space_group": "C2/c", "property": "surface energy and band edges", "of": {"face": "(1 1 -1)", "terminations": ["F, with 2 Ag at 0.40 Å, F (out of HF) at 0.71 Å, H (out of HN) at 0.94 Å, CHNPF2 (out of C3H2N2PF2) at 1.44 Å, H (out of CH3) at 1.90 Å, CH at 2.03 Å, C2H3NF (out of C3H4NF) at 2.33 Å, C3HN2F at 2.91 Å, H (out of CH) at 3.20 Å, CH at 3.31 Å, C2N2F (out of C3HN2F) at 3.60 Å, C3H3F (out of C3H4NF) at 4.19 Å and CH at 4.48 Å beneath it as cut", "HN (out of C3H4NF), with CH (out of C3HN2F) at 0.59 Å, C (out of CH) at 1.00 Å, CH (out of C3H4NF) at 1.92 Å, CH2 (out of CH3) at 2.33 Å, C2HN (out of C3H2N2PF2) at 2.83 Å, N (out of HN) at 3.29 Å, F at 3.39 Å, H (out of HF) at 3.57 Å, HF at 4.06 Å and HN at 4.32 Å beneath it as cut"]}, "method": {"name": "r²SCAN+rVV10 on a slab", "program": "dft"}, "notes": ["The cut isn't flat, but goes round some atoms.", "The cut breaks 2.3 Ag–N (2.11 Å) bonds per nm², besides 2.3 Ag–N (2.97 Å) contacts, for the two new faces together.", "The slab's two sides differ, so its energy and stress are their means, and any pair of numbers is in the order of the terminations.", "The slab is bare and stoichiometric. A learned potential (PET-OMat) chose its cut.", "The remaining notes are on the crystal's structure and ground state.", "r²SCAN+rVV10 puts Cu's and Ag's filled d levels too high, so such a compound's gap is typically 0.6 to 1.1 eV too narrow, and can close."], "caution": "Some of these results are doubtful; see the notes after them.", "structure": {"cell": {"a": 15.405, "b": 6.418, "c": 15.743, "beta": 106.89}, "sites": [["Ag", "4c", 0.25, 0.25, 0], ["C", "8f", 0.0322, 0.0575, 0.4277], ["C", "8f", 0.0562, 0.1459, 0.0621], ["C", "8f", 0.1524, 0.1563, 0.5619], ["C", "8f", 0.1632, 0.3513, 0.5248], ["C", "8f", 0.2227, 0.0644, 0.3485], ["C", "8f", 0.2363, 0.2546, 0.3125], ["P", "4e", 0, 0.5687, 0.25], ["N", "8f", 0.0949, 0.0073, 0.5143], ["N", "8f", 0.2028, 0.1074, 0.6444], ["N", "8f", 0.2256, 0.4856, 0.5696], ["H", "8f", 0.0174, 0.0873, 0.8901], ["H", "8f", 0.0438, 0.2899, 0.0232], ["H", "8f", 0.063, 0.1622, 0.3906], ["H", "8f", 0.1041, 0.1779, 0.1264], ["H", "8f", 0.1227, 0.3998, 0.4596], ["H", "8f", 0.1722, 0.0467, 0.8131], ["H", "8f", 0.1955, 0.2975, 0.2463], ["F", "4e", 0, 0.317, 0.25], ["F", "4e", 0, 0.8202, 0.25], ["F", "8f", 0.0559, 0.4323, 0.6774], ["F", "8f", 0.0947, 0.4298, 0.8298]], "relaxed_in": "r²SCAN+rVV10", "starting_structure": "a measured one from the Crystallography Open Database", "slab": {"atoms": 240, "thickness_A": 17.1, "surface_cell": {"a": 8.34, "b": 15.72, "gamma": 96.0}}}, "values": {"mean_surface_energy_J_per_m2": null, "ionisation_energy_eV": null, "electron_affinity_eV": null}, "ground_state": {"method": "r²SCAN+rVV10", "program": "dft", "energy_above_hull_meV_per_atom": 222, "magnetic_order": "none"}, "notes_on_the_results": {"notes": ["As cut, the slab seems to have an electric field inside, from a polar cut or from charge that passes between its sides, and it wasn't relaxed. Another termination of this face needn't have one. Such a field tilts a slab's levels, and makes its energy depend on its thickness. So its figures are unreliable, and none is given as a value.", "The remaining notes are on the crystal's structure and ground state.", "Its volume ends 5% smaller than in the measured structure from which it began. The calculation leaves out thermal and zero-point expansion."], "on_the_method": {"known_error": "None applies, since it gives no value."}}, "run_times": {"this_property": ["The learned potential PET-OMat, first guess at the structure, which DFT may not use (80 atoms): 42 s on 4 vCPUs (AMD EPYC).", "The learned potential PET-OMat, screening and relaxations of candidate slabs, 8 runs: from 9 s (at most 128 atoms) to 26 min (at most 200 atoms, 7 faces) on 16 vCPUs, summing to 64 min.", "r²SCAN+rVV10 single point, 19 runs: from 17 s (80 atoms, 30 k-points) to 12 min (240 atoms, 28 k-points, cell with vacuum) on 16 vCPUs, summing to 73 min.", "r²SCAN+rVV10 relaxation in a fixed cell, 4 runs (cell with vacuum): from 2.0 min (160 atoms, 6 k-points, 13 steps) to 20 min (240 atoms, 18 k-points, 25 steps) on 16 vCPUs, summing to 29 min.", "r²SCAN+rVV10 single point with band energies, 2 runs: 9 s (80 atoms, 15 k-points, bands at 1 k-point) and 10 min (240 atoms, 36 k-points, bands at 14 k-points, cell with vacuum) on 16 vCPUs (AMD EPYC).", "HSE06 single point with band energies (80 atoms, 15 k-points, bands at 2 k-points): 41 s on 32 vCPUs (AMD EPYC).", "Together these used 48 vCPU-hours.", "These runs were for 6 cuts of its faces together."]}}